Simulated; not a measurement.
{"formula": "Mg2Ni3Ga2", "space_group": "R-3m", "property": "relaxed structure and formation energy", "method": {"name": "r²SCAN", "program": "dft", "known_error": "On alloys and other crystals with few anions or none in our tests, it missed measured formation enthalpies by 0.05 eV per atom and volumes by 1.5% on average. Its competing phases and elements may have used any of our builds. Put on one zero, their energies agreed within 0.13 meV per atom in nine of ten, but about one magnetic run in fifty ended in another state."}, "notes": ["A learned potential took the relaxation's first steps, and DFT finished it. No distortion of lower symmetry was looked for, except any that an order of spins or orbitals brings, so the crystal may be unstable against one.", "The hull is built from a list of measured and predicted phases of these elements, in the same method. Most of those were relaxed by a learned potential and then loosely by DFT, which in a few left the potential's cell as it was.", "In our tests the cohesive energies of 22 transition metals missed by 0.4 eV per atom on average, and a compound carries its elements' errors in proportion.", "The states at the Fermi level are averaged over about 0.1 eV.", "A label such as Ni1 counts that element's sites, in the structure's order.", "The formation energy is relative to hcp Mg, ferromagnetic fcc Ni and α-Ga.", "Our list of phases has no other structure of this formula, so none was compared."], "values": {"formation_energy_eV_per_atom": -0.253, "energy_above_hull_meV_per_atom": 109, "cohesive_energy_eV_per_atom": 3.55, "band_gap_eV": 0.0, "states_at_fermi_level_per_eV_per_atom": 0.36, "unenhanced_sommerfeld_coefficient_mJ_per_K2_per_mol_of_atoms": 0.86, "density_g_per_cm3": 6.14, "volume_Å3_per_atom": 14.07, "magnetic_order": "none", "dimensions_of_bonding": 3, "is_polar": false, "nearest_neighbours_Å": {"Ni–Ga": 2.36, "Mg–Ni": 2.52}, "neighbours": {"Mg": "7 Ni (3 at 2.52, 1 at 2.58 and 3 at 2.61 Å) and 3 Ga at 2.85 Å", "Ni1": "2 Ga at 2.44 Å, 6 Mg at 2.61 Å and 6 Ni at 2.92 Å", "Ni2": "4 Ga (1 at 2.36 and 3 at 2.56 Å), 4 Mg (3 at 2.52 and 1 at 2.58 Å) and 3 Ni at 2.92 Å", "Ga": "5 Ni (1 at 2.36, 1 at 2.44 and 3 at 2.56 Å), 3 Mg at 2.85 Å and 3 Ga at 2.88 Å"}, "shortest_distances_of_other_pairs_Å": {"Mg–Mg": 3.08}, "lowest_mixture_of_other_formulas": [{"formula": "Mg4Ni5Ga3", "space_group": "Amm2", "share_of_atoms": 0.701, "formation_energy_eV_per_atom": -0.355, "structure_is_from": "our own calculations"}, {"formula": "MgNiGa", "space_group": "Cmcm", "share_of_atoms": 0.156, "formation_energy_eV_per_atom": -0.383, "structure_is_from": "our own calculations"}, {"formula": "Ni13Ga9", "space_group": "C2/m", "share_of_atoms": 0.143, "formation_energy_eV_per_atom": -0.376, "structure_is_from": "the Materials Project"}], "energy_above_that_mixture_meV_per_atom": 109}, "structure": {"cell": {"a": 4.206, "c": 19.282}, "sites": [["Mg", "6c", 0, 0, 0.3827], ["Ni", "3a", 0, 0, 0], ["Ni", "6c", 0, 0, 0.2489], ["Ga", "6c", 0, 0, 0.1265]], "relaxed_in": "r²SCAN", "before_relaxation": {"source": "a calculated one from the Alexandria database", "space_group": "R-3m", "cell": {"a": 4.258, "c": 19.496}, "sites": [["Mg", "6c", 0, 0, 0.3827], ["Ni", "3a", 0, 0, 0], ["Ni", "6c", 0, 0, 0.2488], ["Ga", "6c", 0, 0, 0.1264]]}}, "notes_on_the_results": {"notes": ["No lower state came from starting with parallel spins."]}, "run_times": {"relaxation_and_ground_state": ["The learned potential PET-OMat, first guess at the structure, which DFT may not use (7 atoms): 8 s on 4 vCPUs (Intel Xeon).", "r²SCAN single point, 5 runs (7 atoms): from 8 s (338 k-points, light settings) to 17 s (864 k-points) on 4 vCPUs (Intel Xeon), summing to 64 s.", "r²SCAN relaxation (7 atoms, 392 k-points, 5 steps): 18 s on 4 vCPUs (Intel Xeon).", "r²SCAN relaxation (7 atoms, 864 k-points, 4 steps): 8 s on 16 vCPUs (Intel Xeon).", "r²SCAN single point with band energies (7 atoms, 500 k-points, bands at 213 k-points): 20 s on 4 vCPUs (Intel Xeon).", "Together these used 9.5 vCPU-minutes."]}}